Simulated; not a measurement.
{"material": "amorphous La₆₈Sc₃₂ oxide", "family": "amorphous high-κ oxides", "design": {"base": "La", "second": "Sc", "second_percent": 32, "third": null, "third_percent": 0, "fourth": null, "fourth_percent": 0, "nitrogen": 0}, "nominal_atomic_percent": {"La": 27.2, "O": 60.0, "Sc": 12.8}, "method": "The learned potential PET-MAD-S 1.6 cooled 6 melts of about 100 atoms (starting temperature 3600 to 3900 K) at 80 to 86 K/ps, with its pressure corrected to DFT's, to 45% of their starting temperature, and then to 300 K in a few ps. r²SCAN+rVV10 then relaxed each glass's atoms and volume at 0 K. Springs kept the hot anions from pairing. So fast a quench leaves more disorder than a real glass has, and the composition may really crystallise or unmix. VASP then calculated the cells in r²SCAN+rVV10 at one k-point, without spin. A cell counts as relaxed if no force is over 0.15 eV/Å. A learned potential proposes how the ions follow a strain or a field, and directions in which it slides are pinned. That can leave one cell's modulus a fifth too high. The moduli are Voigt's averages, an upper bound. Neighbours are counted within 1.32 times the cation's usual distance to its three nearest anions, and their means are over the cations. The mean bond length averages each kind of bond's median. The formation energy is from the elements' crystals and molecules, whose runs had their own cutoff and k-meshes, with no correction. The electrons' responses are plain r²SCAN's. The spectrum is of independent electrons on a finer mesh, with the empty bands raised by HSE06's shift. Tauc's line is fitted where α is 30,000 to 200,000 per cm, and no gap is given where it ends well below the cells' lowest transitions. The index is at 633 nm, from ε∞ in a finite field, with that spectrum's dispersion.", "check_against_measurements": {"summary": "Against measurements on dense films and bulk glasses of oxides and oxynitrides, this method's mean error, and its root-mean-square error in a change, were: density 1% low and 5% (45 cases); Young's modulus 18% low and 21% (29 cases); index 1% high and 3% (34 cases); dielectric constant κ 3% low and 37% (76 cases); Tauc gap 13% low and 23% (31 cases, and 1 with no value). Over amorphous materials of all sorts, they were 1% high and 2% for 50 bond lengths, and 1% high and 13% for 53 coordination numbers. No formation energy or thermal conductivity was compared.", "properties": {"density": {"bar": "met", "least_change_taken_as_resolved": "12%"}, "Young's modulus": {"bar": "missed, with an error in a change of 21% (23% among films), against a bar of 11% and 64% for predicting no change", "least_change_taken_as_resolved": "26%"}, "refractive index": {"bar": "missed, with an error in a change of 4.1% among films, against a bar of 3.5% and 19% for predicting no change", "least_change_taken_as_resolved": "7%"}, "dielectric constant κ": {"bar": "missed, with an error in a change of 37% (45% among films), against a bar of 15% and 90% for predicting no change", "least_change_taken_as_resolved": "57%"}, "Tauc gap": {"bar": "missed, with an error in a change of 23%, against a bar of 9% and 39% for predicting no change", "least_change_taken_as_resolved": "26%"}, "mean bond length": {"bar": "missed, with an error in a change of 2.7% among films, against a bar of 2% and 22% for predicting no change", "least_change_taken_as_resolved": "4%"}, "mean coordination number": {"bar": "missed, with an error in a change of 13% (15% among films), against a bar of 10% and 69% for predicting no change", "least_change_taken_as_resolved": "17%"}}}, "known_limit": "In the comparison with measurements, five of nine films with much La or Zr had a calculated κ of 1.6 to 1.8 times the measured one, though two of LaLuO₃ had a third too little. So a rise in κ that comes from adding either may not be real.", "density_g_per_cm3": {"mean": 5.675, "standard_error": 0.046, "cells": 6}, "youngs_modulus_gpa": {"mean": 91.773, "standard_error": 4.294, "cells": 6}, "refractive_index": {"mean": 2.082, "standard_error": 0.01, "cells": 4}, "static_dielectric_constant": {"mean": 24.637, "standard_error": 0.89, "cells": 4}, "tauc_gap_ev": {"mean": 5.117, "standard_error": 0.044, "cells": 4}, "mean_coordination": {"mean": 6.292, "standard_error": 0.097, "cells": 6}, "mean_bond_length_angstrom": {"mean": 2.367, "standard_error": 0.008, "cells": 6}, "formation_energy_ev_per_atom": {"mean": -3.712, "standard_error": 0.006, "cells": 6}, "reuss_lower_bound_on_youngs_modulus_gpa": 84.07, "neighbours": {"La": {"O": {"number": 6.73, "median_distance_angstrom": 2.476}}, "O": {"La": {"number": 3.047, "median_distance_angstrom": 2.476}, "Sc": {"number": 1.147, "median_distance_angstrom": 2.078}}, "Sc": {"O": {"number": 5.364, "median_distance_angstrom": 2.078}}}, "spectrum": {"note": "Near and below the gap it includes the defect states that so fast a quench leaves.", "photon_energy_ev": [4.1, 4.6, 5.1, 5.6, 6.1, 6.6, 7.1, 7.6, 8.1], "epsilon_2": [0.0, 0.0, 0.033, 0.411, 1.568, 3.268, 4.883, 5.316, 4.973]}, "notes_on_the_results": {"remarks": ["HSE06's highest filled and lowest empty levels at Γ, which may be a defect's, lie 4.97, 4.83, 4.81, 4.86 eV apart in the cells. It puts the six levels on each side of the gap 1.11 eV further apart, on average, than r²SCAN does.", "Tauc's line is fitted to the cells' mean r²SCAN spectrum of independent electrons, raised by that much, where α is 30,000 to 200,000 cm⁻¹. α first reaches 10,000 cm⁻¹ at 5.25 eV and 100,000 cm⁻¹ at 5.85 eV.", "The cells' own indices are 2.066, 2.077, 2.111, 2.075, and those cells' mean density is 5.637 g/cm³."]}, "run_times": ["melt and quench on the learned potential PET-MAD-S 1.6 (with VASP's single points, to correct its pressure), 6 runs (100 atoms): 9,078 to 9,155 s each on 4 vCPUs (AMD EPYC).", "r²SCAN+rVV10 relaxation in VASP, 6 runs (100 atoms): 583 to 3,527 s each on 16 vCPUs (AMD EPYC, Intel Xeon).", "r²SCAN response to a field in VASP, 4 runs (100 atoms): 3,567 to 6,084 s each on 16 vCPUs (AMD EPYC, Intel Xeon).", "r²SCAN+rVV10 force constants in VASP, 4 runs (100 atoms): 1,132 to 1,529 s each on 16 vCPUs (AMD EPYC, Intel Xeon).", "r²SCAN+rVV10 elastic constants in VASP, 6 runs (100 atoms): 1,807 to 3,205 s each on 16 vCPUs (AMD EPYC, Intel Xeon).", "HSE06 levels in VASP, 4 runs (100 atoms): 551 to 687 s each on 16 vCPUs (AMD EPYC).", "r²SCAN optical spectrum in VASP, 4 runs (100 atoms): 979 to 3,236 s each on 16 vCPUs (AMD EPYC, Intel Xeon)."]}